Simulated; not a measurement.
{"formula": "Ca3TaO6", "space_group": "R-3", "property": "lattice thermal conductivity", "of": {"temperature_K": 300}, "method": {"name": "harmonic phonons by finite displacements in r²SCAN", "program": "Our DFT code for the forces and phonopy 4.13 for the interpolation, with our own scripts for the force constants and sums", "known_error": "In our tests of r²SCAN, 11 of 136 crystals with a measured structure had an imaginary mode, and in 7 crystals whose lowest mode was at 20i to 73i cm⁻¹, VASP's lay within 9 cm⁻¹ of it."}, "notes": ["The electrons are smeared by 0.15 eV, which weakens any anomaly that comes from the Fermi surface.", "The k-points can move a metal's low modes far: in our tests a denser mesh raised one by half in one metal, and made a large imaginary one real in another.", "The spectrum is that of this magnetic state, and weak moments that the real metal lacks could hide an instability.", "Wavevectors q are in the reciprocal axes of the conventional cell.", "The values leave out spin–orbit coupling.", "The remaining notes are on the crystal's structure and ground state.", "Without a U, r²SCAN can turn an insulating oxide or halide with moments into a metal.", "r²SCAN can give a metal moments that are too large, or that the real one lacks, and can choose the wrong order."], "caution": "The crystal's structure or ground state is in some doubt; see the notes after the results.", "values": {"conductivity_W_per_m_K": null}, "structure": {"cell": {"a": 9.479, "c": 11.057}, "sites": [["Ca", "18f", 0.0396, 0.2688, 0.206], ["Ta", "3a", 0, 0, 0], ["Ta", "3b", 0, 0, 0.5], ["O", "18f", 0.0259, 0.179, 0.892], ["O", "18f", 0.0284, 0.1905, 0.4038]], "relaxed_in": "r²SCAN", "starting_structure": "a calculated one from the Alexandria database"}, "ground_state": {"method": "r²SCAN", "program": "our DFT code", "energy_above_hull_meV_per_atom": 93, "magnetic_order": "ferromagnetic", "kind_of_order_is_decided_in_this_method": false}, "notes_on_the_results": {"notes": ["No conductivity was calculated, since the Boltzmann equation needs every phonon to be real.", "There are imaginary modes at 1 of the 4 wavevectors that were calculated. The lowest calculated mode is 23i cm⁻¹ at q = (0, 1/2, 1). It has 86% of its kinetic energy on Ta. Ta moves furthest. So in r²SCAN the crystal would distort at 0 K, but that functional can invent such a mode in a magnetic metal. In our test it gave a stable ferromagnet (hcp Co) a mode of about 250i cm⁻¹ in two codes, where PBEsol has a real one at 266 cm⁻¹.", "The remaining notes are on the crystal's structure and ground state.", "The magnetic order is undecided, since the lowest states are too close to rank with confidence."]}, "run_times": {"this_property": ["Our DFT code, r²SCAN single point, 140 runs (spin-polarised): from 17 s (20 atoms, 128 k-points) to 9.7 min (40 atoms, 216 k-points) on 16 vCPUs, summing to 5.6 h.", "phonopy, phonon spectrum and thermal properties from given force constants (20 atoms): 3 s on 4 vCPUs (AMD EPYC).", "phonopy, phonon density of states from given force constants (20 atoms): 2 s on 4 vCPUs (AMD EPYC).", "Together these used 90 vCPU-hours."]}}